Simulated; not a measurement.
{"formula": "Ba2Rh", "space_group": "P6_3mc", "property": "one free layer's structure and bands, and the energy to peel it off the crystal", "method": {"name": "r²SCAN+rVV10", "program": "dft", "known_error": "In our tests its exfoliation energies lay within the wide scatter of measurements for three crystals and 35% under the one measurement for a fourth, and of gapless layers only graphene has been compared, whose work function it put 0.3 eV too low."}, "notes": ["The layer's values leave out spin–orbit coupling.", "The layer was relaxed with about 14 Å of vacuum between its images, keeping its symmetry, and wasn't tested for distortions or unstable vibrations. Its cell is converged to about 0.3% by its stress, with any steps made between relaxations in fixed cells.", "The space group and the ground state are the bulk crystal's, as are the sizes of the errors in the later notes, though their warnings about the method hold for the layer too."], "caution": "Some of these results are doubtful; see the notes after them.", "values": {"exfoliation_energy_meV_per_Å2": 25.7, "exfoliation_energy_meV_per_atom": 150, "layer_band_gap_eV": 0.0, "layer_states_at_fermi_level_per_eV_per_atom": 0.81, "layer_work_function_eV": 2.24, "layer_magnetic_order": "none", "layer_thickness_between_outermost_nuclei_Å": 3.17, "layer_strain_when_freed_percent": -0.3, "layer_spacing_in_the_crystal_Å": 7.05, "shortest_contact_between_layers_Å": 4.67}, "structure": {"free_layer": {"layer_group_in_its_standard_setting": "p-3m1", "cell": {"a": 4.477, "b": 4.477, "gamma": 120.0}, "columns": ["element", "x", "y", "height_Å"], "atoms": [["Ba", 0.6667, 0.3333, -1.586], ["Ba", 0.3333, 0.6667, 1.586], ["Rh", 0.0, 0.0, 0.0]], "relaxed_in": "r²SCAN+rVV10"}, "bulk_crystal": {"cell": {"a": 4.489, "c": 14.102}, "sites": [["Ba", "2a", 0, 0, 0], ["Ba", "2b", "1/3", "2/3", 0.2247], ["Rh", "2b", "1/3", "2/3", 0.6115]], "relaxed_in": "r²SCAN+rVV10", "starting_structure": "a calculated one from the Open Quantum Materials Database"}}, "ground_state": {"method": "r²SCAN+rVV10", "program": "dft", "energy_above_hull_meV_per_atom": 47, "magnetic_order": "none"}, "notes_on_the_results": {"notes": ["Those differ slightly, which adds to the error of any difference between the runs, and can by itself fail a check.", "The shortest contact between the crystal's layers is Ba–Ba, which may be partly a chemical bond, unlike those in the van der Waals crystals of our tests.", "The remaining notes are on the crystal's structure and ground state.", "Another structure of this formula, one built by analogy in space group Fm-3m, lies 24 meV per atom below the crystal."]}, "run_times": {"this_property": ["r²SCAN+rVV10 single point (6 atoms, 845 k-points): 44 s on 4 vCPUs (Intel Xeon).", "r²SCAN+rVV10 single point (6 atoms, 845 k-points): 35 s on 16 vCPUs (AMD EPYC).", "r²SCAN+rVV10 single point, 4 runs (3 atoms, 169 k-points, cell with vacuum): from 18 s to 58 s (spin-polarised) on 4 vCPUs (AMD EPYC), summing to 2.5 min.", "r²SCAN+rVV10 relaxation in a fixed cell, 3 runs (3 atoms, 169 k-points, cell with vacuum, 4 steps): 50 s to 1.8 min each on 4 vCPUs (Intel Xeon), summing to 4.3 min.", "r²SCAN+rVV10 single point with band energies (3 atoms, 169 k-points, bands at 111 k-points, cell with vacuum): 26 s on 4 vCPUs (AMD EPYC).", "Together these used 42 vCPU-minutes."]}}